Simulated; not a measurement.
{"formula": "LaYPt2", "space_group": "Amm2", "property": "Bader charges", "method": {"name": "r²SCAN, with Bader's analysis of the density", "program": "our DFT code", "known_error": "In our tests on over 100 crystals, our DFT code's and VASP's mean charges of an element differed by 0.01 e in the median, and by about 0.3 e at most, in perchlorates, where our DFT code's match a calculation with all the electrons."}, "notes": ["Sites are numbered by element in the order of the structure's list, and are given only where an element's atoms differ by 0.05 e or more.", "A Bader charge is not an oxidation state: in a salt it's usually smaller, and in an alloy it also counts how the atoms share the space.", "Our own script averages the atoms' charges, and gives any maximum of the density on a bond between two like atoms of a non-metal or metalloid to those atoms.", "Electrons between the atoms, as in an electride, count as an atom's unless the density has a maximum there.", "The values leave out spin–orbit coupling."], "structure": {"cell": {"a": 4.532, "b": 3.87, "c": 10.802}, "sites": [["La", "2a", 0, 0, 0], ["Y", "2b", 0.5, 0, 0.2737], ["Pt", "2a", 0, 0, 0.7284], ["Pt", "2b", 0.5, 0, 0.5513]], "relaxed_in": "r²SCAN", "starting_structure": "a calculated one from the Alexandria database"}, "values": {"mean_charges_e": {"La": 1.5, "Y": 1.75, "Pt": -1.63}, "charges_of_unlike_sites_e": {"Pt1": -1.65, "Pt2": -1.6}, "mean_basin_volumes_Å3": {"La": 20.9, "Y": 15.8, "Pt": 29.0}}, "ground_state": {"method": "r²SCAN", "program": "our DFT code", "energy_above_hull_meV_per_atom": 21, "magnetic_order": "none"}, "run_times": {"this_property": ["Our DFT code, r²SCAN single point with Bader charges (4 atoms, 2,160 k-points): 49 s on 4 vCPUs (AMD EPYC)."]}}